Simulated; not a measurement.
{"formula": "EuZnSb2", "space_group": "P4/nmm", "property": "magnetic ground state among collinear orders", "method": {"name": "r²SCAN+rVV10", "program": "dft", "known_error": "On compounds whose moments are Eu's in our tests, it told rightly whether a magnet has a net moment or is an antiferromagnet in 40 of 65, gave a net moment to 25 of the 51 antiferromagnets, and gave moments to all 6 that have no magnetic order. Its competing phases and elements may have used any of our builds. Put on one zero, their energies agreed within 0.13 meV per atom in nine of ten, but about one magnetic run in fifty ended in another state."}, "notes": ["The moments are spins alone, and a site's is that within a sphere whose radius is about 0.4 of its atom's shortest bond.", "The values with spin–orbit coupling rest on a further run, with no atom moved and the spins started along c. All the others leave it out.", "r²SCAN can make the volume of a compound of divalent Eu 5% too small."], "caution": "Some of these results are doubtful; see the notes after them.", "values": {"magnetic_order": "antiferromagnetic", "kind_of_order_is_decided_in_this_method": true, "net_moment_μB_per_formula_unit": 0.0, "site_moments_μB": {"Eu": [6.85, -6.85]}, "with_spin_orbit": {"sizes_of_spin_moments_μB": {"Eu": 6.8}}, "without_it_on_the_same_k_points": {"sizes_of_spin_moments_μB": {"Eu": 6.84}}, "list_of_orders": [{"order": "the ground state's order (spins opposed in none of the Eu–Eu pairs at 4.37 Å, all at 5.90 Å and none at 6.50 Å)", "energy_meV_per_magnetic_atom": -10.8}, {"order": "spins opposed in none of the Eu–Eu pairs at 4.37 Å, all at 5.90 Å and all at 6.50 Å", "energy_meV_per_magnetic_atom": -3.4}, {"order": "parallel spins", "energy_meV_per_magnetic_atom": 0}, {"order": "spins opposed in all of the Eu–Eu pairs at 4.37 Å, half at 5.90 Å and half at 6.50 Å", "energy_meV_per_magnetic_atom": 0.9}]}, "structure": {"origin_choice": 2, "cell": {"a": 4.365, "c": 10.754}, "sites": [["Eu", "2c", 0.25, 0.25, 0.2661], ["Zn", "2a", 0.75, 0.25, 0], ["Sb", "2b", 0.75, 0.25, 0.5], ["Sb", "2c", 0.25, 0.25, 0.8443]], "relaxed_in": "r²SCAN+rVV10", "starting_structure": "a calculated one from the Alexandria database"}, "ground_state": {"method": "r²SCAN+rVV10", "program": "dft", "energy_above_hull_meV_per_atom": 0}, "notes_on_the_results": {"notes": ["By their coarse meshes of k-points, the list's energies can be several meV off.", "Spins are parallel out to 4.37 Å, and opposed in all of the Eu–Eu pairs at 5.90 Å and in none at 6.17 Å. The spins form (001) layers 5.0 to 5.7 Å apart, two up and two down.", "This is the lowest state found from six collinear starts. The list's distances and energies, per Eu, are from rougher runs with fewer k-points, on the structure relaxed from parallel spins. With the full k-points, and relaxed only where that promised a gain, this state lies 10.0 meV per Eu below parallel spins. Relaxing this order promised next to no gain, so its structure is the one to which the parallel start relaxed. The list leaves out further states, from +2.7 up.", "r²SCAN puts europium's filled 4f states too high, which often closes a gap. In that functional the crystal's electrons nearly fill whole bands, so the real one may well be a semiconductor.", "Spin–orbit coupling takes the ground state's density of states at the Fermi level from 0.34 to 0.43 per eV per atom.", "r²SCAN+rVV10 can choose the wrong magnetic order in a metal."]}}